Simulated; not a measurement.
{"formula": "RuSi", "space_group": "P2_13", "property": "Seebeck coefficient against doping and temperature", "of": {"carriers": "holes"}, "method": {"name": "Boltzmann equation at a constant relaxation time, on r²SCAN's bands with spin–orbit coupling", "program": "The DFT code and BoltzTraP2 26.3.1", "known_error": "In our tests on 18 doped crystals with gaps under 1 eV in r²SCAN, it missed 76 measured coefficients by 24 μV/K in the median, and nine in ten by under 100."}, "notes": ["BoltzTraP2 interpolated the bands from 323 k-points that symmetry leaves distinct, and misses further points near the edges by about 1 meV.", "In an intermetallic compound of a transition metal, HSE06 can make the gap far too wide.", "Each mass is that of one parabolic band with as many holes and the same conductivity or Seebeck coefficient. Those are of the holes alone, and count the undoped crystal's own among them.", "While one sign of carrier conducts, the coefficient depends on how the relaxation time changes with energy, and not on its length. The second set of values has scattering in proportion to the density of states, which in doped crystals missed measurements by more, nearly always falling short, and sometimes had the wrong sign.", "Doping only moves the Fermi level in the static crystal's bands, which is crude at 10²¹ per cm³. Phonon drag and polarons are left out, and whether the crystal can be so doped or so heated isn't calculated.", "The remaining notes are on the crystal's structure and ground state.", "In an intermetallic compound, boride, carbide or silicide of a transition metal, the gap in r²SCAN can be too wide as well as too narrow."], "caution": "Some of these results are doubtful; see the notes after them.", "values": {"net_doping_per_cm3": [1e+18, 1e+19, 1e+20, 1e+21], "seebeck_coefficient_microvolt_per_K": {"300 K": [-84, 160, 278, 131], "600 K": [-67, -59, 25, 183], "900 K": [-35, -33, -13, 129]}, "seebeck_coefficient_with_scattering_by_density_of_states_microvolt_per_K": {"300 K": [204, 294, 211, 94], "600 K": [69, 76, 132, 171], "900 K": [57, 59, 76, 157]}, "conductivity_over_relaxation_time_1e18_per_ohm_m_s": {"300 K": [0.23, 0.26, 1.4, 12], "600 K": [4.3, 4.3, 4.3, 13], "900 K": [13, 13, 13, 17]}, "undoped_seebeck_coefficient_microvolt_per_K": {"300 K": -116, "600 K": -68, "900 K": -35}, "undoped_seebeck_coefficient_with_scattering_by_density_of_states_microvolt_per_K": {"300 K": 186, "600 K": 68, "900 K": 57}, "undoped_conductivity_over_relaxation_time_1e18_per_ohm_m_s": {"300 K": 0.23, "600 K": 4.3, "900 K": 13}, "undoped_carriers_of_each_sign_per_cm3": {"300 K": 7.2e+18, "600 K": 1.5e+20, "900 K": 4.9e+20}, "fermi_level_below_the_valence_band_top_eV": {"300 K": [-0.08, -0.07, -0.01, 0.07], "600 K": [-0.07, -0.07, -0.06, 0.05], "900 K": [-0.06, -0.06, -0.05, 0.02]}, "conductivity_mass_in_electron_masses": {"300 K": [2.0, 2.0, 2.1, 2.4], "600 K": [2.2, 2.2, 2.2, 2.3], "900 K": [2.2, 2.2, 2.2, 2.2]}, "seebeck_mass_in_electron_masses": {"300 K": [4.1, 4.1, 4.2, 5.1], "600 K": [4.7, 4.7, 4.7, 4.8], "900 K": [4.4, 4.4, 4.4, 4.3]}, "highest_power_factor_over_relaxation_time_1e10_W_per_m_K2_s": {"300 K": 20, "600 K": 43, "900 K": 29}, "doping_at_that_power_factor_per_cm3": {"300 K": 1e+21, "600 K": 1e+21, "900 K": 1e+21}, "seebeck_coefficient_at_that_power_factor_microvolt_per_K": {"300 K": 131, "600 K": 183, "900 K": 129}, "gap_of_these_bands_eV": 0.22}, "structure": {"cell": {"a": 4.705}, "sites": [["Ru", "4a", 0.1205, 0.1205, 0.1205], ["Si", "4a", 0.4123, 0.4123, 0.4123]], "relaxed_in": "r²SCAN", "starting_structure": "a calculated one from the Materials Project"}, "ground_state": {"method": "r²SCAN", "program": "dft", "energy_above_hull_meV_per_atom": 0, "magnetic_order": "none"}, "notes_on_the_results": {"notes": ["The undoped crystal's own electrons and holes change the coefficient by 10 μV/K or more up to 10¹⁹ per cm³ at 300 K, up to 10²¹ at 600 K and up to 10²¹ at 900 K, and the second set's often at heavier doping and lower temperature too. Those values, of which some even have their sign reversed, hang on the gap, and on giving electrons and holes the same relaxation time. HSE06 gives these bands a gap of 0.64 eV.", "The bands have a gap of 0.22 eV, against a gap of 0.30 eV without spin–orbit coupling.", "Within 0.3 eV of their top, the valence bands have maxima at a point near k = (0.23, 0, 0) (6 valleys, with one spin), at a point near k = (0.24, 0, 0) (6 valleys, with one spin, 0.09 eV lower) and at a point near k = (0.44, 0, 0) (6 valleys, with one spin, 0.23 eV lower). Here k is in the reciprocal axes of the conventional cell. Valleys with a barrier of under 15 meV between them count as one. Where the coupling parts the spins, a valley that is named for a point may lie beside it.", "The undoped values hang on the gap, and the coefficient above all on the assumption that electrons and holes have the same relaxation time. At 300, 600 and 900 K the two sets disagree even in its sign, so the bands alone don't settle it.", "The highest power factor is sought among the dopings of 10¹⁷ to 10²¹ per cm³ that give the coefficient the carriers' own sign, and leave the Fermi level within 0.5 eV of the gap. At 300, 600 and 900 K it is still rising at one of those limits."]}, "run_times": {"this_property": ["r²SCAN+SOC single point with band energies, 3 runs (8 atoms, 250 k-points): from 21 s (bands at 35 k-points) to 51 s (bands at 165 k-points) on 16 vCPUs (AMD EPYC), summing to 97 s.", "BoltzTraP2, band interpolation and Boltzmann transport (8 atoms, 18 bands, 323 irreducible k-points): 10 s on 4 vCPUs (AMD EPYC).", "BoltzTraP2, band interpolation and search for valleys (8 atoms, 18 bands, 323 irreducible k-points): 5 s on 4 vCPUs (AMD EPYC).", "Together these used 27 vCPU-minutes."]}}